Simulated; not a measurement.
{"formula": "BaB5O7F3", "space_group": "Cmc2_1", "property": "band gap", "method": {"name": "HSE06, without phonons or spin–orbit coupling, but for the values that name the coupling", "program": "dft"}, "values": {"band_gap_eV": 8.48, "gap_type": "direct", "valence_top_at": "Γ", "conduction_bottom_at": "Γ", "least_direct_gap_eV": 8.48, "band_gap_with_spin_orbit_eV": 8.48}, "structure": {"cell": {"a": 10.194, "b": 9.026, "c": 8.27}, "sites": [["Ba", "4a", 0, 0.2527, 0], ["B", "4a", 0, 0.327, 0.3905], ["B", "8b", 0.1356, 0.1524, 0.5814], ["B", "8b", 0.2294, 0.2633, 0.3262], ["O", "4a", 0, 0.1995, 0.5112], ["O", "8b", 0.1129, 0.3245, 0.2845], ["O", "8b", 0.1579, 0.2224, 0.7368], ["O", "8b", 0.2388, 0.1867, 0.4683], ["F", "4a", 0, 0.4579, 0.4841], ["F", "8b", 0.1301, -0.0032, 0.6017]], "relaxed_in": "r²SCAN", "starting_structure": "a guess, made by putting other elements into another crystal's structure, and relaxing or resizing it with learned potentials"}, "ground_state": {"method": "r²SCAN", "program": "dft", "energy_above_hull_meV_per_atom": 2, "band_gap_eV": 7.28, "magnetic_order": "none"}, "notes_on_the_results": {"notes": ["Spin–orbit coupling doesn't change the gap in r²SCAN on this structure, and so is taken not to change HSE06's."], "on_the_method": {"known_error": "In our tests on 19 crystals other than halides to which it gave over 6 eV, HSE06 missed the measured gap, mostly an edge of absorption, by 0.65 eV on average, and was usually too narrow."}}, "run_times": {"this_property": ["HSE06 single point with band energies (32 atoms, 3×3×3 k-mesh, bands at 5 k-points): 35 s on 16 vCPUs (AMD EPYC).", "r²SCAN+SOC single point with band energies (32 atoms, 32 k-points, with a search for the band edges over many further k-points): 1.7 min on 16 vCPUs (AMD EPYC).", "Together these used 36 vCPU-minutes.", "Of these, the runs added for a study of the band edges with spin–orbit coupling (methods run: r²SCAN+SOC) used 27 vCPU-minutes.", "A calculation may also rest on runs that weren't added for it."]}}